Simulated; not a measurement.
{"series": "recombinative desorption, as the face changes (reaction: CH₃* + H* → CH₄(g); crystal: Si; cover of the other sites: H; site's atoms: Si and Ge)", "what_changes": "the face", "about": "These values are gathered from the members' own records, and the series may have further members that aren't given here. A pair of members is compared in the methods that have both. The methods disagree on it if two put it in opposite orders, each by more than any stated margin, and it's otherwise too close to tell if one is within that margin. Signs are counted likewise. A percentage is null where the mean size is within the margin. Agreement between methods doesn't show that they're right.", "quantities": [{"quantity": "the barrier from the lowest earlier minimum on the surface to the saddle, in eV", "methods_and_checks": [{"for": ["(001)-2×1 with rebonded SB steps, at two neighbouring rebonded atoms at a step's foot (Si–CH₃ and Ge–H)", "(001)-2×1 with unrebonded SB steps, at two neighbouring atoms of a step's edge (Si–CH₃ and Ge–H)", "(001)-2×1, at the two atoms of one dimer (Si–CH₃ and Ge–H)", "(110), at two bonded surface atoms (Si–CH₃ and Ge–H)"], "about": "Plane-wave PAW DFT on slabs in the DFT code, with no zero-point terms. A learned potential proposed the structures, r²SCAN+rVV10 converged them, and any other method is a single point on those. This sort of step missed our check against measurements. Against 6 measured barriers to the desorption of H₂ from Si, Ge and diamond, and of HCl and HBr from Ge, with zero-point terms added and the lowest of our mechanisms for each, r²SCAN+rVV10 was off by 0.33 eV on average (15% of their mean size), and too high in 4. On the same structures the error was 0.34 eV (15%) in HSE06-D3(BJ), 0.43 eV (19%) in rev-vdW-DF2, 0.49 eV (21%) in RPBE. Of 8 differences over 0.3 eV between those cases, r²SCAN+rVV10 had the right sign in 8, and was off by 0.63 eV (39%) on average. Most of the references rest on desorption peaks with an assumed prefactor, and are uncertain by about 15%. The largest misses, on diamond, are each for one mechanism. RPBE has no dispersion term, so can put a state that dispersion binds, as it does a large adsorbed molecule, far too high. The methods' agreement is therefore also counted without it. A value “on a cluster” is a hybrid's on the slab, corrected to the named method on a cluster that is cut from it, and so isn't independent of that hybrid's."}, {"for": ["(111), at two neighbouring top atoms (Si–CH₃ and Ge–H)"], "about": "Plane-wave PAW DFT on slabs in the DFT code, with no zero-point terms. A learned potential proposed the structures, r²SCAN+rVV10 converged them, and any other method is a single point on those. This sort of step missed our check against measurements. Against 6 measured barriers to the desorption of H₂ from Si, Ge and diamond, and of HCl and HBr from Ge, with zero-point terms added and the lowest of our mechanisms for each, r²SCAN+rVV10 was off by 0.33 eV on average (15% of their mean size), and too high in 4. On the same structures the error was 0.34 eV (15%) in HSE06-D3(BJ), 0.43 eV (19%) in rev-vdW-DF2, 0.49 eV (21%) in RPBE. Of 8 differences over 0.3 eV between those cases, r²SCAN+rVV10 had the right sign in 8, and was off by 0.63 eV (39%) on average. Most of the references rest on desorption peaks with an assumed prefactor, and are uncertain by about 15%. The largest misses, on diamond, are each for one mechanism. RPBE has no dispersion term, so can put a state that dispersion binds, as it does a large adsorbed molecule, far too high. The methods' agreement is therefore also counted without it."}], "members": [{"member": "(001)-2×1 with rebonded SB steps, at two neighbouring rebonded atoms at a step's foot (Si–CH₃ and Ge–H)", "note": "Its own record lists a doubt.", "r²SCAN+rVV10": 2.72, "CCSD(T) on a cluster": 3.03, "HSE06-D3(BJ)": 2.75, "rev-vdW-DF2": 2.49, "RPBE": 2.54, "ωB97M-V on a cluster": 3.05}, {"member": "(001)-2×1 with unrebonded SB steps, at two neighbouring atoms of a step's edge (Si–CH₃ and Ge–H)", "note": "Its own record lists a doubt.", "r²SCAN+rVV10": 2.7, "CCSD(T) on a cluster": 3.0, "HSE06-D3(BJ)": 2.75, "rev-vdW-DF2": 2.49, "RPBE": 2.56, "ωB97M-V on a cluster": 3.0}, {"member": "(001)-2×1, at the two atoms of one dimer (Si–CH₃ and Ge–H)", "note": "Its own record lists a doubt.", "r²SCAN+rVV10": 2.56, "CCSD(T) on a cluster": 2.83, "HSE06-D3(BJ)": 2.57, "rev-vdW-DF2": 2.36, "RPBE": 2.39, "ωB97M-V": 2.86}, {"member": "(110), at two bonded surface atoms (Si–CH₃ and Ge–H)", "note": "Its own record lists a doubt.", "r²SCAN+rVV10": 2.62, "CCSD(T) on a cluster": 2.89, "HSE06-D3(BJ)": 2.66, "rev-vdW-DF2": 2.42, "RPBE": 2.45, "ωB97M-V on a cluster": 2.91}, {"member": "(111), at two neighbouring top atoms (Si–CH₃ and Ge–H)", "note": "Its own record lists a doubt.", "r²SCAN+rVV10": 2.82, "HSE06-D3(BJ)": 2.87, "rev-vdW-DF2": 2.59, "RPBE": 2.65}], "agreement": {"margin": 0.03, "all methods but CCSD(T) on a cluster and RPBE and ωB97M-V on a cluster": {"on_each_member's_sign": {"agree": 5, "disagree": 0}, "on_each_pair's_order": {"agree": 9, "disagree": 0, "too_close_to_tell": 1}}, "all methods": {"on_each_member's_sign": {"agree": 5, "disagree": 0}, "on_each_pair's_order": {"agree": 9, "disagree": 0, "too_close_to_tell": 1}}, "HSE06-D3(BJ) against r²SCAN+rVV10": {"on_each_member's_sign": {"agree": 5, "disagree": 0}, "on_each_pair's_order": {"agree": 9, "disagree": 0, "too_close_to_tell": 1}, "mean_difference": 0.036, "mean_absolute_difference_as_percent_of_the_mean_size": 1.3, "mean_absolute_difference_in_changes_between_members_as_percent_of_their_mean_size": 16.1}, "rev-vdW-DF2 against r²SCAN+rVV10": {"on_each_member's_sign": {"agree": 5, "disagree": 0}, "on_each_pair's_order": {"agree": 9, "disagree": 0, "too_close_to_tell": 1}, "mean_difference": -0.214, "mean_absolute_difference_as_percent_of_the_mean_size": 8.0, "mean_absolute_difference_in_changes_between_members_as_percent_of_their_mean_size": 14.5}, "RPBE against r²SCAN+rVV10": {"on_each_member's_sign": {"agree": 5, "disagree": 0}, "on_each_pair's_order": {"agree": 9, "disagree": 0, "too_close_to_tell": 1}, "mean_difference": -0.166, "mean_absolute_difference_as_percent_of_the_mean_size": 6.2, "mean_absolute_difference_in_changes_between_members_as_percent_of_their_mean_size": 12.9}, "CCSD(T) on a cluster against r²SCAN+rVV10": {"on_each_member's_sign": {"agree": 4, "disagree": 0}, "on_each_pair's_order": {"agree": 5, "disagree": 0, "too_close_to_tell": 1}, "mean_difference": 0.287, "mean_absolute_difference_as_percent_of_the_mean_size": 10.8, "mean_absolute_difference_in_changes_between_members_as_percent_of_their_mean_size": 26.8}, "ωB97M-V on a cluster against r²SCAN+rVV10": {"on_each_member's_sign": {"agree": 3, "disagree": 0}, "on_each_pair's_order": {"agree": 2, "disagree": 0, "too_close_to_tell": 1}, "mean_difference": 0.307, "mean_absolute_difference_as_percent_of_the_mean_size": 11.4, "mean_absolute_difference_in_changes_between_members_as_percent_of_their_mean_size": 40.0}}}, {"quantity": "the largest rise on the whole way from the reactants to the products, any desorption included, in eV", "methods_and_checks": [{"for": ["(001)-2×1 with rebonded SB steps, at two neighbouring rebonded atoms at a step's foot (Si–CH₃ and Ge–H)", "(001)-2×1 with unrebonded SB steps, at two neighbouring atoms of a step's edge (Si–CH₃ and Ge–H)", "(001)-2×1, at the two atoms of one dimer (Si–CH₃ and Ge–H)", "(110), at two bonded surface atoms (Si–CH₃ and Ge–H)"], "about": "Plane-wave PAW DFT on slabs in the DFT code, with no zero-point terms. A learned potential proposed the structures, r²SCAN+rVV10 converged them, and any other method is a single point on those. This sort of step missed our check against measurements. Against 6 measured barriers to the desorption of H₂ from Si, Ge and diamond, and of HCl and HBr from Ge, with zero-point terms added and the lowest of our mechanisms for each, r²SCAN+rVV10 was off by 0.33 eV on average (15% of their mean size), and too high in 4. On the same structures the error was 0.34 eV (15%) in HSE06-D3(BJ), 0.43 eV (19%) in rev-vdW-DF2, 0.49 eV (21%) in RPBE. Of 8 differences over 0.3 eV between those cases, r²SCAN+rVV10 had the right sign in 8, and was off by 0.63 eV (39%) on average. Most of the references rest on desorption peaks with an assumed prefactor, and are uncertain by about 15%. The largest misses, on diamond, are each for one mechanism. RPBE has no dispersion term, so can put a state that dispersion binds, as it does a large adsorbed molecule, far too high. The methods' agreement is therefore also counted without it. A value “on a cluster” is a hybrid's on the slab, corrected to the named method on a cluster that is cut from it, and so isn't independent of that hybrid's."}, {"for": ["(111), at two neighbouring top atoms (Si–CH₃ and Ge–H)"], "about": "Plane-wave PAW DFT on slabs in the DFT code, with no zero-point terms. A learned potential proposed the structures, r²SCAN+rVV10 converged them, and any other method is a single point on those. This sort of step missed our check against measurements. Against 6 measured barriers to the desorption of H₂ from Si, Ge and diamond, and of HCl and HBr from Ge, with zero-point terms added and the lowest of our mechanisms for each, r²SCAN+rVV10 was off by 0.33 eV on average (15% of their mean size), and too high in 4. On the same structures the error was 0.34 eV (15%) in HSE06-D3(BJ), 0.43 eV (19%) in rev-vdW-DF2, 0.49 eV (21%) in RPBE. Of 8 differences over 0.3 eV between those cases, r²SCAN+rVV10 had the right sign in 8, and was off by 0.63 eV (39%) on average. Most of the references rest on desorption peaks with an assumed prefactor, and are uncertain by about 15%. The largest misses, on diamond, are each for one mechanism. RPBE has no dispersion term, so can put a state that dispersion binds, as it does a large adsorbed molecule, far too high. The methods' agreement is therefore also counted without it."}], "members": [{"member": "(001)-2×1 with rebonded SB steps, at two neighbouring rebonded atoms at a step's foot (Si–CH₃ and Ge–H)", "note": "Its own record lists a doubt.", "r²SCAN+rVV10": 2.72, "CCSD(T) on a cluster": 3.03, "HSE06-D3(BJ)": 2.75, "rev-vdW-DF2": 2.49, "RPBE": 2.54, "ωB97M-V on a cluster": 3.05}, {"member": "(001)-2×1 with unrebonded SB steps, at two neighbouring atoms of a step's edge (Si–CH₃ and Ge–H)", "note": "Its own record lists a doubt.", "r²SCAN+rVV10": 2.7, "CCSD(T) on a cluster": 3.0, "HSE06-D3(BJ)": 2.75, "rev-vdW-DF2": 2.49, "RPBE": 2.56, "ωB97M-V on a cluster": 3.0}, {"member": "(001)-2×1, at the two atoms of one dimer (Si–CH₃ and Ge–H)", "note": "Its own record lists a doubt.", "r²SCAN+rVV10": 2.56, "CCSD(T) on a cluster": 2.83, "HSE06-D3(BJ)": 2.57, "rev-vdW-DF2": 2.36, "RPBE": 2.39, "ωB97M-V": 2.86}, {"member": "(110), at two bonded surface atoms (Si–CH₃ and Ge–H)", "note": "Its own record lists a doubt.", "r²SCAN+rVV10": 2.62, "CCSD(T) on a cluster": 2.89, "HSE06-D3(BJ)": 2.66, "rev-vdW-DF2": 2.42, "RPBE": 2.45, "ωB97M-V on a cluster": 2.91}, {"member": "(111), at two neighbouring top atoms (Si–CH₃ and Ge–H)", "note": "Its own record lists a doubt.", "r²SCAN+rVV10": 2.82, "HSE06-D3(BJ)": 2.87, "rev-vdW-DF2": 2.59, "RPBE": 2.65}], "agreement": {"margin": 0.03, "all methods but CCSD(T) on a cluster and RPBE and ωB97M-V on a cluster": {"on_each_member's_sign": {"agree": 5, "disagree": 0}, "on_each_pair's_order": {"agree": 9, "disagree": 0, "too_close_to_tell": 1}}, "all methods": {"on_each_member's_sign": {"agree": 5, "disagree": 0}, "on_each_pair's_order": {"agree": 9, "disagree": 0, "too_close_to_tell": 1}}, "HSE06-D3(BJ) against r²SCAN+rVV10": {"on_each_member's_sign": {"agree": 5, "disagree": 0}, "on_each_pair's_order": {"agree": 9, "disagree": 0, "too_close_to_tell": 1}, "mean_difference": 0.036, "mean_absolute_difference_as_percent_of_the_mean_size": 1.3, "mean_absolute_difference_in_changes_between_members_as_percent_of_their_mean_size": 16.1}, "rev-vdW-DF2 against r²SCAN+rVV10": {"on_each_member's_sign": {"agree": 5, "disagree": 0}, "on_each_pair's_order": {"agree": 9, "disagree": 0, "too_close_to_tell": 1}, "mean_difference": -0.214, "mean_absolute_difference_as_percent_of_the_mean_size": 8.0, "mean_absolute_difference_in_changes_between_members_as_percent_of_their_mean_size": 14.5}, "RPBE against r²SCAN+rVV10": {"on_each_member's_sign": {"agree": 5, "disagree": 0}, "on_each_pair's_order": {"agree": 9, "disagree": 0, "too_close_to_tell": 1}, "mean_difference": -0.166, "mean_absolute_difference_as_percent_of_the_mean_size": 6.2, "mean_absolute_difference_in_changes_between_members_as_percent_of_their_mean_size": 12.9}, "CCSD(T) on a cluster against r²SCAN+rVV10": {"on_each_member's_sign": {"agree": 4, "disagree": 0}, "on_each_pair's_order": {"agree": 5, "disagree": 0, "too_close_to_tell": 1}, "mean_difference": 0.287, "mean_absolute_difference_as_percent_of_the_mean_size": 10.8, "mean_absolute_difference_in_changes_between_members_as_percent_of_their_mean_size": 26.8}, "ωB97M-V on a cluster against r²SCAN+rVV10": {"on_each_member's_sign": {"agree": 3, "disagree": 0}, "on_each_pair's_order": {"agree": 2, "disagree": 0, "too_close_to_tell": 1}, "mean_difference": 0.307, "mean_absolute_difference_as_percent_of_the_mean_size": 11.4, "mean_absolute_difference_in_changes_between_members_as_percent_of_their_mean_size": 40.0}}}, {"quantity": "the reaction energy, in eV", "methods_and_checks": [{"for": ["(001)-2×1 with rebonded SB steps, at two neighbouring rebonded atoms at a step's foot (Si–CH₃ and Ge–H)", "(001)-2×1 with unrebonded SB steps, at two neighbouring atoms of a step's edge (Si–CH₃ and Ge–H)", "(001)-2×1, at the two atoms of one dimer (Si–CH₃ and Ge–H)", "(110), at two bonded surface atoms (Si–CH₃ and Ge–H)"], "about": "Plane-wave PAW DFT on slabs in the DFT code, with no zero-point terms. A learned potential proposed the structures, r²SCAN+rVV10 converged them, and any other method is a single point on those. This sort of step missed our check against measurements. Against 6 measured barriers to the desorption of H₂ from Si, Ge and diamond, and of HCl and HBr from Ge, with zero-point terms added and the lowest of our mechanisms for each, r²SCAN+rVV10 was off by 0.33 eV on average (15% of their mean size), and too high in 4. On the same structures the error was 0.34 eV (15%) in HSE06-D3(BJ), 0.43 eV (19%) in rev-vdW-DF2, 0.49 eV (21%) in RPBE. Of 8 differences over 0.3 eV between those cases, r²SCAN+rVV10 had the right sign in 8, and was off by 0.63 eV (39%) on average. Most of the references rest on desorption peaks with an assumed prefactor, and are uncertain by about 15%. The largest misses, on diamond, are each for one mechanism. RPBE has no dispersion term, so can put a state that dispersion binds, as it does a large adsorbed molecule, far too high. The methods' agreement is therefore also counted without it. A value “on a cluster” is a hybrid's on the slab, corrected to the named method on a cluster that is cut from it, and so isn't independent of that hybrid's."}, {"for": ["(111), at two neighbouring top atoms (Si–CH₃ and Ge–H)"], "about": "Plane-wave PAW DFT on slabs in the DFT code, with no zero-point terms. A learned potential proposed the structures, r²SCAN+rVV10 converged them, and any other method is a single point on those. This sort of step missed our check against measurements. Against 6 measured barriers to the desorption of H₂ from Si, Ge and diamond, and of HCl and HBr from Ge, with zero-point terms added and the lowest of our mechanisms for each, r²SCAN+rVV10 was off by 0.33 eV on average (15% of their mean size), and too high in 4. On the same structures the error was 0.34 eV (15%) in HSE06-D3(BJ), 0.43 eV (19%) in rev-vdW-DF2, 0.49 eV (21%) in RPBE. Of 8 differences over 0.3 eV between those cases, r²SCAN+rVV10 had the right sign in 8, and was off by 0.63 eV (39%) on average. Most of the references rest on desorption peaks with an assumed prefactor, and are uncertain by about 15%. The largest misses, on diamond, are each for one mechanism. RPBE has no dispersion term, so can put a state that dispersion binds, as it does a large adsorbed molecule, far too high. The methods' agreement is therefore also counted without it."}], "members": [{"member": "(001)-2×1 with rebonded SB steps, at two neighbouring rebonded atoms at a step's foot (Si–CH₃ and Ge–H)", "note": "Its own record lists a doubt.", "r²SCAN+rVV10": 1.78, "HSE06-D3(BJ)": 1.81, "rev-vdW-DF2": 1.69, "RPBE": 1.34}, {"member": "(001)-2×1 with unrebonded SB steps, at two neighbouring atoms of a step's edge (Si–CH₃ and Ge–H)", "note": "Its own record lists a doubt.", "r²SCAN+rVV10": 1.68, "HSE06-D3(BJ)": 1.74, "rev-vdW-DF2": 1.64, "RPBE": 1.11}, {"member": "(001)-2×1, at the two atoms of one dimer (Si–CH₃ and Ge–H)", "note": "Its own record lists a doubt.", "r²SCAN+rVV10": 1.62, "CCSD(T) on a cluster": 1.69, "HSE06-D3(BJ)": 1.61, "rev-vdW-DF2": 1.34, "RPBE": 1.0, "ωB97M-V": 1.77}, {"member": "(110), at two bonded surface atoms (Si–CH₃ and Ge–H)", "note": "Its own record lists a doubt.", "r²SCAN+rVV10": 1.53, "CCSD(T) on a cluster": 1.56, "HSE06-D3(BJ)": 1.53, "rev-vdW-DF2": 1.24, "RPBE": 0.8, "ωB97M-V on a cluster": 1.61}, {"member": "(111), at two neighbouring top atoms (Si–CH₃ and Ge–H)", "note": "Its own record lists a doubt.", "r²SCAN+rVV10": 1.84, "HSE06-D3(BJ)": 1.87, "rev-vdW-DF2": 1.81, "RPBE": 1.39}], "agreement": {"margin": 0.03, "all methods but RPBE and CCSD(T) on a cluster and ωB97M-V on a cluster": {"on_each_member's_sign": {"agree": 5, "disagree": 0}, "on_each_pair's_order": {"agree": 10, "disagree": 0}}, "all methods": {"on_each_member's_sign": {"agree": 5, "disagree": 0}, "on_each_pair's_order": {"agree": 10, "disagree": 0}}, "HSE06-D3(BJ) against r²SCAN+rVV10": {"on_each_member's_sign": {"agree": 5, "disagree": 0}, "on_each_pair's_order": {"agree": 10, "disagree": 0}, "mean_difference": 0.022, "mean_absolute_difference_as_percent_of_the_mean_size": 1.5, "mean_absolute_difference_in_changes_between_members_as_percent_of_their_mean_size": 21.8}, "rev-vdW-DF2 against r²SCAN+rVV10": {"on_each_member's_sign": {"agree": 5, "disagree": 0}, "on_each_pair's_order": {"agree": 10, "disagree": 0}, "mean_difference": -0.146, "mean_absolute_difference_as_percent_of_the_mean_size": 8.6, "mean_absolute_difference_in_changes_between_members_as_percent_of_their_mean_size": 97.4}, "RPBE against r²SCAN+rVV10": {"on_each_member's_sign": {"agree": 5, "disagree": 0}, "on_each_pair's_order": {"agree": 10, "disagree": 0}, "mean_difference": -0.562, "mean_absolute_difference_as_percent_of_the_mean_size": 33.3, "mean_absolute_difference_in_changes_between_members_as_percent_of_their_mean_size": 96.2}, "CCSD(T) on a cluster against r²SCAN+rVV10": {"on_each_member's_sign": {"agree": 2, "disagree": 0}, "on_each_pair's_order": {"agree": 1, "disagree": 0}, "mean_difference": 0.05, "mean_absolute_difference_as_percent_of_the_mean_size": 3.2, "mean_absolute_difference_in_changes_between_members_as_percent_of_their_mean_size": 44.4}}}]}